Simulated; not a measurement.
{"formula": "Tb(SeO3)Cl", "space_group": "Pnma", "property": "band gap", "method": {"name": "HSE06, without phonons or spin–orbit coupling", "program": "our DFT code"}, "notes": ["HSE06's band edges were sought on its k-mesh, at points where the ground state's bands lie at or near their edges, and where its own levels pointed to a narrower gap. So a place that symmetry doesn't fix is usually taken from those bands, and is only rough.", "Real 4f levels can lie within the gap, and absorb light below it.", "Coordinates of k are in the reciprocal axes of the conventional cell.", "The remaining notes are on the crystal's structure and ground state.", "Tb is calculated as trivalent, with its 4f electrons held in the core, so their moment and levels are left out. Its PAW file is pslibrary's, regenerated with an added f projector that was set by agreement with VASP."], "structure": {"cell": {"a": 7.308, "b": 6.977, "c": 8.832}, "sites": [["Tb", "4c", 0.1046, 0.25, 0.0385], ["Se", "4c", 0.2117, 0.25, 0.6319], ["Cl", "4c", 0.4376, 0.25, 0.1841], ["O", "4c", 0.2507, 0.25, 0.8185], ["O", "8d", 0.1413, 0.5736, 0.069]], "relaxed_in": "r²SCAN", "starting_structure": "a calculated one from the Materials Project"}, "values": {"band_gap_eV": 6.04, "gap_type": "indirect", "valence_top_at": "zone-boundary point k = (0.5, 0, 0)", "conduction_bottom_at": "near k = (0, 0.27, 0.25)", "least_direct_gap_eV": 6.12, "least_direct_gap_at": "near k = (0.38, 0.25, 0.08)"}, "ground_state": {"method": "r²SCAN", "program": "our DFT code", "energy_above_hull_meV_per_atom": 0, "band_gap_eV": 5.01, "magnetic_order_without_4f_moments": "none"}, "notes_on_the_results": {"notes": ["The remaining notes are on the crystal's structure and ground state.", "Tb's filled 4f level can really lie above the anions' bands, and narrow the gap greatly. Tb₂O₃'s measured optical gap is 3.8 eV (quoted by Gillen et al., arXiv:1208.0503), while in our test HSE06 gave 5.1 with Tb's 4f shell frozen."], "on_the_method": {"known_error": "In our tests on 19 crystals other than halides to which it gave over 6 eV, HSE06 missed the measured gap, mostly an edge of absorption, by 0.65 eV on average, and was usually too narrow."}}, "run_times": {"this_property": ["Our DFT code, HSE06 single point with band energies (24 atoms, 3×3×3 k-mesh, bands at 9 k-points): 7.2 min on 16 vCPUs (AMD EPYC)."]}}